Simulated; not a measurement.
{"formula": "Cu4Au3Zn4", "space_group": "Immm", "property": "plasma frequency and Fermi velocity", "method": {"name": "r²SCAN", "program": "The DFT code and BoltzTraP2 26.3.1", "known_error": "In our tests on 28 metals, its plasma frequencies missed the measured ones by 13% in the median and were mostly too high, most of all in the magnets Fe and FeSn, at 1.7 and 2.6 times the measured."}, "notes": ["BoltzTraP2 interpolated the bands from 605 irreducible k-points. The sums over the Fermi surface are at 300 K, without spin–orbit coupling. The plasma frequency is Drude's, unscreened. All electrons are taken to have one mean free path λ, which isn't calculated. Correlations that make electrons heavier are left out."], "values": {"plasma_frequency_eV": 7.03, "rms_fermi_velocity_1e5_m_per_s": 10.2, "resistivity_times_mean_free_path_1e-16_ohm_m2": 10.8, "lowest_plasma_frequency_eV": 6.54, "highest_plasma_frequency_eV": 7.7, "resistivity_times_mean_free_path_along_best_axis_1e-16_ohm_m2": 9.49, "resistivity_times_mean_free_path_along_worst_axis_1e-16_ohm_m2": 13.6}, "structure": {"cell": {"a": 2.745, "b": 4.232, "c": 26.458}, "sites": [["Cu", "4i", 0, 0, 0.4544], ["Cu", "4j", 0.5, 0, 0.1841], ["Au", "2a", 0, 0, 0], ["Au", "4j", 0.5, 0, 0.3617], ["Zn", "4i", 0, 0, 0.2666], ["Zn", "4j", 0.5, 0, 0.0917]], "relaxed_in": "r²SCAN", "starting_structure": "a calculated one from the Alexandria database"}, "ground_state": {"method": "r²SCAN", "program": "dft", "energy_above_hull_meV_per_atom": 72, "magnetic_order": "none"}, "notes_on_the_results": {"notes": ["The plasma frequency is 7.70 eV along b, 6.80 along a and 6.54 along c, with a root mean square of 7.03. On their own k-mesh, these sums have 0.25 states per eV and atom at the Fermi level.", "The resistivity times λ is 9.49 × 10⁻¹⁶ Ω m² along b, 10.1 along a and 13.6 along c, with a harmonic mean of 10.8."]}, "run_times": {"this_property": ["r²SCAN single point with band energies, 5 runs (11 atoms, 320 k-points): from 10 s (bands at 272 k-points) to 59 s (bands at 605 k-points) on 16 vCPUs, summing to 2.2 min.", "BoltzTraP2, band interpolation and Boltzmann transport, 3 runs (11 atoms, 7 bands): from 20 s (272 irreducible k-points) to 24 s (605 irreducible k-points) on 4 vCPUs (Intel Xeon), summing to 66 s.", "Together these used 39 vCPU-minutes."]}}